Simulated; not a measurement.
{"formula": "CuInCr4Se8", "space_group": "F-43m", "property": "electric field gradients and quadrupole couplings", "method": {"name": "r²SCAN", "program": "dft", "known_error": "In our tests on 74 crystals, none a known magnet or with a U, 83 quadrupole couplings lay typically 10% from the measured ones, but small ones can be far off, and in four salts with nearly degenerate d orbitals Fe's Mössbauer splittings were mostly 1.6 to 3 times too large."}, "notes": ["The gradients are for atoms at rest. Vzz is the tensor's principal value of largest size. A coupling is the size of eQVzz/h, for the isotope's tabulated quadrupole moment Q (Stone, IAEA, INDC(NDS)-0833, 2021). A site's number counts its element's sites in the structure's order.", "Spin–orbit coupling is left out, which can move the gradients at and beside In. In our tests it moved some heavy elements' by next to nothing, and Bi's in Bi₂Se₃ by over half.", "The gradients are those of the magnetic state, whose order, uneven filling of the orbitals or slight distortion can give a site a gradient or an asymmetry that the structure's symmetry forbids. Where it makes a site's atoms differ, the largest is given. An NQR line leaves out the hyperfine field of that order, which would split it.", "The remaining notes are on the crystal's structure and ground state.", "r²SCAN can choose the wrong magnetic order, or give one to a crystal that really has none."], "caution": "The crystal's structure or ground state is in some doubt; see the notes after the results.", "values": {"sites": {"Cu": {"Vzz_1e21_V_per_m2": 0.0}, "In": {"Vzz_1e21_V_per_m2": 0.0}, "Cr": {"Vzz_1e21_V_per_m2": -1.09, "asymmetry": 0.0, "Vzz_axis": "along ⟨111⟩", "isotope": "53Cr", "quadrupole_coupling_size_MHz": 3.96, "highest_NQR_line_MHz": 1.98}, "Se1": {"Vzz_1e21_V_per_m2": 15.1, "asymmetry": 0.0}, "Se2": {"Vzz_1e21_V_per_m2": 3.22, "asymmetry": 0.0}}}, "structure": {"cell": {"a": 10.637}, "sites": [["Cu", "4a", 0, 0, 0], ["In", "4c", 0.25, 0.25, 0.25], ["Cr", "16e", 0.6295, 0.6295, 0.6295], ["Se", "16e", 0.3892, 0.3892, 0.3892], ["Se", "16e", 0.8667, 0.8667, 0.8667]], "relaxed_in": "r²SCAN", "starting_structure": "a calculated one from the Materials Project"}, "ground_state": {"method": "r²SCAN", "program": "dft", "energy_above_hull_meV_per_atom": 0, "magnetic_order": "ferromagnetic"}, "notes_on_the_results": {"notes": ["Among the atoms of Cr, Vzz lies along 4 different directions.", "By Löwdin's projections, Cr's d orbitals hold 4.71 electrons, and dxy + dx²−y² − (dxz + dyz)/2 − dz² is −0.03, with z along the axis of Vzz. These counts move charge from anions to cations, so they compare only between sites with like neighbours, and to about 0.03 electron. A positive imbalance makes Vzz more positive, but uneven p orbitals, which aren't counted, often outweigh it.", "The remaining notes are on the crystal's structure and ground state.", "The gap depends on the magnetic order: on the k-points of the final runs in r²SCAN, an order with opposed spins at +7.5 meV per Cr has a gap about 0.6 eV wider than the given order's.", "Calculated moments can open a gap as narrow as this crystal's in one that is really a metal, as r²SCAN's do in TaSe₂, though a real gap may also be wider."]}, "run_times": {"this_property": ["r²SCAN single point with electric field gradients (14 atoms, 128 k-points, spin-polarised): 47 s on 4 vCPUs (AMD EPYC).", "r²SCAN single point (14 atoms, 128 k-points, spin-polarised): 65 s on 4 vCPUs (AMD EPYC).", "Together these used 7.5 vCPU-minutes."]}}